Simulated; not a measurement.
{"formula": "SnGe4O9", "space_group": "C2", "property": "Seebeck coefficient against doping and temperature", "of": {"carriers": "electrons"}, "method": {"name": "Boltzmann equation at a constant relaxation time, on r²SCAN's bands with spin–orbit coupling", "program": "The DFT code and BoltzTraP2 26.3.1", "known_error": "In our only tests with gaps over 1 eV in r²SCAN, on three oxides and TiCoSb, whose gaps reach 2.2 eV, it fell short of all 14 measured coefficients, typically by a third."}, "notes": ["BoltzTraP2 interpolated the bands from 334 k-points that symmetry leaves distinct, and misses further points near the edges by about 1 meV.", "Each mass is that of one parabolic band with as many electrons and the same conductivity or Seebeck coefficient.", "The values without an axis are for grains of all orientations side by side. In so low a symmetry the axes are the conductivity's principal ones, which are found anew at each doping and temperature.", "While one sign of carrier conducts, the coefficient depends on how the relaxation time changes with energy, and not on its length. The second set of values has scattering in proportion to the density of states, which in doped crystals missed measurements by more, nearly always falling short, and sometimes had the wrong sign.", "The highest power factor is sought among the dopings of 10¹⁷ to 10²¹ per cm³ that give the coefficient the carriers' own sign, and leave the Fermi level within 0.5 eV of the gap.", "Doping only moves the Fermi level in the static crystal's bands, which is crude at 10²¹ per cm³. Phonon drag and polarons are left out, and whether the crystal can be so doped or so heated isn't calculated.", "The remaining notes are on the crystal's structure and ground state.", "The gap in r²SCAN is typically 20 to 30% too narrow, by our tests."], "values": {"net_doping_per_cm3": [1e+18, 1e+19, 1e+20, 1e+21], "seebeck_coefficient_microvolt_per_K": {"300 K": [-606, -410, -231, -98], "600 K": [-727, -529, -334, -155], "900 K": [-771, -572, -375, -181]}, "seebeck_coefficient_with_scattering_by_density_of_states_microvolt_per_K": {"300 K": [-494, -299, -126, -39], "600 K": [-627, -430, -240, -95], "900 K": [-702, -504, -310, -139]}, "seebeck_coefficient_by_axis_microvolt_per_K": {"best conducting": {"300 K": [-614, -418, -237, -102], "600 K": [-732, -534, -338, -158], "900 K": [-772, -574, -376, -181]}, "second": {"300 K": [-576, -380, -205, -90], "600 K": [-709, -511, -318, -148], "900 K": [-764, -566, -369, -180]}, "third": {"300 K": [-621, -424, -242, -95], "600 K": [-730, -532, -336, -153], "900 K": [-773, -575, -377, -183]}}, "conductivity_over_relaxation_time_1e18_per_ohm_m_s": {"300 K": [0.02, 0.2, 1.9, 16], "600 K": [0.016, 0.16, 1.6, 14], "900 K": [0.013, 0.13, 1.3, 12]}, "conductivity_over_relaxation_time_by_axis_1e18_per_ohm_m_s": {"best conducting": {"300 K": [0.036, 0.36, 3.5, 31], "600 K": [0.031, 0.31, 3.0, 27], "900 K": [0.026, 0.26, 2.6, 24]}, "second": {"300 K": [0.014, 0.14, 1.2, 8.6], "600 K": [0.0093, 0.092, 0.89, 7.3], "900 K": [0.0072, 0.072, 0.71, 6.3]}, "third": {"300 K": [0.0091, 0.091, 0.91, 8.2], "600 K": [0.0078, 0.078, 0.77, 6.9], "900 K": [0.0065, 0.065, 0.65, 5.9]}}, "fermi_level_above_the_conduction_band_bottom_eV": {"300 K": [-0.11, -0.05, 0.02, 0.12], "600 K": [-0.29, -0.17, -0.05, 0.1], "900 K": [-0.5, -0.33, -0.15, 0.06]}, "conductivity_mass_in_electron_masses": {"300 K": [1.4, 1.4, 1.5, 1.8], "600 K": [1.8, 1.8, 1.8, 2.0], "900 K": [2.1, 2.1, 2.2, 2.4]}, "seebeck_mass_in_electron_masses": {"300 K": [2.4, 2.4, 2.7, 3.5], "600 K": [3.1, 3.1, 3.1, 3.2], "900 K": [2.9, 2.9, 2.8, 2.7]}, "highest_power_factor_over_relaxation_time_1e10_W_per_m_K2_s": {"300 K": 16, "600 K": 34, "900 K": 39}, "doping_at_that_power_factor_per_cm3": {"300 K": 8e+20, "600 K": 9e+20, "900 K": 1e+21}, "seebeck_coefficient_at_that_power_factor_microvolt_per_K": {"300 K": -111, "600 K": -161, "900 K": -184}, "gap_of_these_bands_eV": 3.8}, "structure": {"cell": {"a": 7.385, "b": 11.504, "c": 4.645, "beta": 114.76}, "sites": [["Sn", "2a", 0, 0, 0], ["Ge", "2a", 0, 0.708, 0], ["Ge", "2b", 0, 0.5318, 0.5], ["Ge", "4c", 0.2198, 0.3108, 0.3185], ["O", "2a", 0, 0.2709, 0], ["O", "4c", 0.1059, 0.8385, 0.8445], ["O", "4c", 0.1307, 0.5981, 0.8642], ["O", "4c", 0.1983, 0.4434, 0.4966], ["O", "4c", 0.22, 0.7045, 0.3933]], "relaxed_in": "r²SCAN", "starting_structure": "a calculated one from the Open Quantum Materials Database"}, "ground_state": {"method": "r²SCAN", "program": "dft", "energy_above_hull_meV_per_atom": 73, "magnetic_order": "none"}, "notes_on_the_results": {"notes": ["The bands have a gap of 3.80 eV, against a gap of 3.84 eV without spin–orbit coupling.", "Within 0.3 eV of their bottom, the conduction bands have minima at a point near k = (0.24, 0.01, 0.01) (2 valleys, in one spin–orbit branch), at a point near k = (0.22, 0, 0.01) (2 valleys, in one spin–orbit branch, 0.05 eV higher) and at the zone-boundary point k = (0, 0, 0.5) (one valley, 0.09 eV higher). Here k is in the reciprocal axes of the conventional cell. Valleys with a barrier of under 15 meV between them count as one. Where the coupling parts the spins, a valley that is named for a point may lie beside it."]}, "run_times": {"this_property": ["r²SCAN+SOC single point with band energies, 2 runs (14 atoms, 54 k-points): 27 s (bands at 73 k-points) and 91 s (bands at 301 k-points) on 16 vCPUs (AMD EPYC).", "BoltzTraP2, band interpolation and Boltzmann transport (14 atoms, 10 bands, 334 irreducible k-points): 6 s on 4 vCPUs (AMD EPYC).", "BoltzTraP2, band interpolation and search for valleys (14 atoms, 10 bands, 334 irreducible k-points): 2 s on 4 vCPUs (AMD EPYC).", "Together these used 32 vCPU-minutes."]}}